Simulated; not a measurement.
{"material": "amorphous Al₆₀Si₂₅Sc₁₅ oxynitride with 50% N", "nominal_atomic_percent": {"Al": 26.09, "N": 28.26, "O": 28.26, "Sc": 6.52, "Si": 10.87}, "how_its_cells_were_made": "The learned potential PET-MAD-S 1.6 cooled 6 melts of about 100 atoms (starting temperature 3800 to 4300 K) at 83 to 94 K/ps, with its pressure corrected to DFT's, to 45% of their starting temperature, and then to 300 K in a few ps. VASP, in r²SCAN+rVV10 without spin, then relaxed each glass's atoms and volume at 0 K. Springs kept the hot anions from pairing. So fast a quench leaves more disorder than a real glass has, and the composition may really crystallise or unmix.", "cell": "Number 4 of 6. One cell's values scatter about the glass's.", "atoms_in_the_cell": {"Al": 27, "N": 28, "O": 29, "Sc": 7, "Si": 10}, "structure": {"method": "A learned potential's quench, last relaxed in r²SCAN+rVV10 by our DFT code.", "cubic_cell_side_angstrom": 10.48, "positions_angstrom": {"Al": [[1.68, 5.33, 3.62], [7.74, 10.19, 5.69], [2.99, 4.39, 1.02], [9.26, 7.01, 2.85], [3.24, 7.15, 1.09], [4.79, 3.46, 8.84], [8.33, 7.74, 10.38], [7.16, 9.5, 2.4], [10.44, 9.44, 7.06], [7.75, 4.57, 2.47], [3.32, 1.44, 7.6], [1.57, 1.97, 3.3], [5.44, 8.66, 10.35], [3.54, 6.44, 5.76], [10.05, 5.74, 8.65], [9.56, 10.46, 3.02], [6.44, 6.97, 1.76], [2.65, 5.9, 8.8], [0.89, 0.65, 9.31], [9.91, 3.03, 4.34], [3.45, 3.5, 5.56], [1.73, 3.34, 9.3], [4.08, 8.42, 3.53], [9.05, 7.3, 6.11], [4.65, 4.98, 3.09], [7.99, 2.07, 2.1], [0.03, 4.11, 1.66]], "N": [[1.23, 4.81, 8.23], [0.82, 3.73, 3.22], [2.93, 5.71, 2.29], [4.98, 7.16, 0.7], [2.44, 0.89, 2.02], [9.92, 7.32, 9.61], [8.68, 9.06, 6.89], [4.35, 10.06, 4.15], [1.03, 9.73, 0.15], [2.48, 1.58, 9.22], [10.4, 3.44, 6.07], [8.23, 3.17, 3.57], [7.46, 6.83, 7.15], [6.41, 5.6, 2.99], [6.18, 9.28, 6.32], [3.9, 3.09, 7.27], [5.29, 2.03, 10.07], [3.62, 10.35, 6.86], [7.1, 3.7, 0.86], [4.28, 3.46, 1.83], [6.12, 4.7, 8.74], [2.23, 7.18, 10.03], [0.54, 9.31, 2.98], [8.38, 0.37, 1.58], [2.24, 5.08, 5.45], [7.06, 8.85, 9.31], [8.91, 4.42, 9.32], [8.14, 8.0, 1.74]], "O": [[1.34, 4.01, 0.48], [4.41, 6.7, 4.2], [8.49, 7.0, 4.46], [5.88, 9.92, 1.07], [8.12, 1.41, 6.01], [5.24, 5.84, 6.28], [0.5, 6.76, 3.59], [0.14, 2.38, 9.31], [7.33, 4.24, 6.38], [2.74, 2.18, 4.6], [5.98, 8.26, 3.15], [3.25, 6.89, 7.46], [4.13, 9.57, 9.62], [9.31, 5.38, 2.05], [6.16, 1.81, 2.3], [2.55, 8.0, 4.72], [3.41, 4.44, 9.69], [7.4, 6.24, 0.12], [10.42, 1.35, 3.8], [0.12, 0.58, 7.65], [2.93, 8.66, 2.02], [10.2, 6.09, 6.79], [4.83, 3.78, 4.46], [8.11, 9.95, 3.99], [9.5, 2.77, 1.08], [1.16, 8.82, 8.21], [0.18, 8.49, 5.57], [5.53, 1.33, 5.39], [8.25, 1.77, 9.23]], "Sc": [[3.72, 0.76, 0.21], [4.37, 1.47, 3.52], [7.14, 0.42, 10.27], [6.41, 6.9, 4.73], [3.2, 8.81, 8.06], [9.33, 2.21, 7.29], [6.76, 2.9, 5.12]], "Si": [[1.04, 8.24, 4.22], [1.7, 9.83, 1.8], [0.89, 8.19, 9.78], [4.88, 10.3, 5.72], [9.2, 2.88, 9.95], [6.52, 5.39, 7.22], [7.19, 8.5, 7.59], [0.83, 4.78, 6.52], [7.31, 4.77, 9.94], [5.62, 2.82, 1.08]]}}, "density": {"method": "The volume that VASP's r²SCAN+rVV10 gave after the learned potential's quench.", "known_error": "It was 4% from the measured density (root mean square) in 45 oxide glasses and dense films.", "g_per_cm3": 3.15}, "thermal_conductivity": {"method": "Calculated by the harmonic theory of Allen and Feldman, in r²SCAN+rVV10 without spin, by our plane-wave PAW DFT code. That relaxed the cell's atoms again at its volume, to 0.003 eV/Å, and found its force constants by perturbation theory, at 500 eV and Γ. They were interpolated to 4×4×4 wavevectors, with the long-ranged forces of the Born charges. A mode's diffusivity sums its couplings to the others by the heat flux, and we gave that sum's delta function a Gaussian's standard deviation of 1.6 meV, which is four spacings of the lower half of the modes. The modes have Bose–Einstein statistics, and the structure is frozen at every temperature. Anharmonicity, the long free paths of sound waves, any electrons' heat and a film's interfaces are left out.", "known_error": "It usually reads low, and it failed its check on films. For about 55 bulk oxide glasses at room temperature, it gave a median 0.8 of the measured value, and 0.65 to 1.1 for eight in ten. About a quarter of those were measured as diffusivities, which we multiplied by our own heat capacities. For 19 oxide and nitride films the median was 0.8 too, but that range was 0.5 to 1.6, and it predicted the changes between one laboratory's films no better than assuming none. In–Zn and In–Ga–Zn oxides read 0.45 to 0.75, and no oxide of Hf or Zr could be checked. Other temperatures are nearly unchecked, and the cold values can be much lower still, as Si₃N₄'s was at 100 K.", "cautions": ["Some of these results are doubtful; see the notes after them."], "at_300_k_w_per_m_k": 1.38, "along_x_y_and_z_at_300_k_w_per_m_k": [1.37, 1.36, 1.39], "by_temperature_w_per_m_k": {"100 K": 0.535, "150 K": 0.847, "200 K": 1.08, "250 K": 1.25, "300 K": 1.38, "400 K": 1.54, "500 K": 1.63, "600 K": 1.69}, "notes_on_the_results": {"cautions": ["In this cell, halving or doubling the Gaussian changes the value at 100 K by 11%."]}}, "dielectric_response": {"method": "Perturbation theory in r²SCAN+rVV10 by our DFT code, on a shifted 2×2×2 mesh, with the ions' part from the harmonic modes at Γ. One soft mode can dominate that part in a cell.", "known_error": "These weren't themselves checked against measurements. In 356 oxide cells both constants were a median 2% above those of a method in VASP, whose static constant erred by about 25% against measured oxides. That one was 1.6 to 1.8 times too high for five of nine films with much La or Zr, and only 0.4 to 0.6 of the four highest measured constants, those of Nb₂O₅, SrTa₂O₆, LaLuO₃ and a bismuth borate.", "electronic_dielectric_constant": 3.78, "static_dielectric_constant": 10.4, "mean_born_charges_e": {"Al": 2.73, "N": -2.41, "O": -2.13, "Sc": 3.45, "Si": 3.14}}, "run_times": ["r²SCAN+rVV10 relaxation, perturbation theory with a field and Allen–Feldman sums in our DFT code (101 atoms): 350 s on 16 vCPUs (AMD EPYC)."]}